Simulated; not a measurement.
{"formula": "Mn3B7O13F", "space_group": "R3c", "property": "magnetic ground state among collinear orders", "method": {"name": "r²SCAN+U (U = 1.7 eV on Mn)", "program": "dft", "known_error": "On oxides and halides with a U in our tests, it told rightly whether a magnet has a net moment or is an antiferromagnet in 158 of 184, missed measured ordered moments by 0.3 μB on average, and gave an order to 10 of 11 that really have none. Its competing phases and elements may have used any of our builds. Put on one zero, their energies agreed within 0.13 meV per atom in nine of ten, but about one magnetic run in fifty ended in another state."}, "notes": ["The moments are spins alone, and a site's is that within a sphere whose radius is about 0.4 of its atom's shortest bond.", "In our tests on oxides of divalent Mn or Ni, the gap in r²SCAN with a U was mostly too narrow, by up to 1.8 eV."], "caution": "Some of these results are doubtful; see the notes after them.", "structure": {"cell": {"a": 8.627, "c": 21.393}, "sites": [["Mn", "18b", 0.0559, 0.527, 0], ["B", "6a", 0, 0, 0.112], ["B", "18b", 0.0057, 0.4995, 0.2595], ["B", "18b", 0.0996, 0.2028, 0.4809], ["O", "6a", 0, 0, 0.4966], ["O", "18b", 0.0008, 0.1588, 0.6145], ["O", "18b", 0.0242, 0.2274, 0.9239], ["O", "18b", 0.0265, 0.4462, 0.6977], ["O", "18b", 0.0729, 0.3771, 0.1379], ["F", "6a", 0, 0, 0.3026]], "relaxed_in": "r²SCAN+U (U = 1.7 eV on Mn)", "starting_structure": "a guess, made by putting other elements into another crystal's structure, and relaxing or resizing it with learned potentials"}, "values": {"magnetic_order": "antiferromagnetic", "kind_of_order_is_decided_in_this_method": false, "net_moment_μB_per_formula_unit": 0.0, "site_moments_μB": {"Mn": [4.23, -4.23]}, "list_of_orders": [{"order": "the ground state's order (spins opposed in 2/3 of the Mn–Mn pairs at 3.59 Å, 1/3 at 4.41 Å, 2/3 at 5.04 Å and all at 6.13 Å)", "energy_meV_per_magnetic_atom": -1.5}, {"order": "spins opposed in 2/3 of the Mn–Mn pairs at 3.59 Å, 1/3 at 4.41 Å, 2/3 at 5.04 Å and 2/3 at 6.13 Å", "energy_meV_per_magnetic_atom": -1.2}, {"order": "spins opposed in 2/3 of the Mn–Mn pairs at 3.59 Å, 2/3 at 4.41 Å, none at 5.04 Å and 2/3 at 6.13 Å", "energy_meV_per_magnetic_atom": -1.0}, {"order": "spins opposed in 2/3 of the Mn–Mn pairs at 3.59 Å, 1/3 at 4.41 Å, none at 5.04 Å and 1/3 at 6.13 Å", "energy_meV_per_magnetic_atom": -0.8}, {"order": "parallel spins", "energy_meV_per_magnetic_atom": 0}]}, "ground_state": {"method": "r²SCAN+U", "program": "dft", "energy_above_hull_meV_per_atom": 0}, "notes_on_the_results": {"notes": ["By their coarse meshes of k-points, the list's energies can be several meV off.", "The magnetic order is undecided, since the lowest states are too close to rank with confidence. One of them has a net moment of 5.0 μB per formula unit, and the values are for another. Spins are opposed in 2/3 of the Mn–Mn pairs at 3.59 Å and in 1/3 at 4.41 Å. The spins form alternating (101) layers, 3.5 Å apart.", "This is the lowest state found from 13 collinear starts. The list's distances and energies, per Mn, are from rougher runs with fewer k-points, on the structure relaxed from parallel spins. With the full k-points, and relaxed only where that promised a gain, this state lies 1.5 meV per Mn below parallel spins. Relaxing this order promised next to no gain, so its structure is the one to which the parallel start relaxed. The gap depends on the order: in r²SCAN+U and on the same k-points, another state, with a net moment of 5.0 μB per formula unit, has a gap that is 0.14 eV narrower. In the rougher runs, an opposed order at −1.5 meV per Mn has a gap in r²SCAN+U that is 0.20 eV wider than parallel spins'. The list leaves out further states, from −0.8 up."]}}